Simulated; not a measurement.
{"series": "Hyperfine couplings: added H atoms in amorphous In–Ga–Zn oxide (In:Ga:Zn = 2:1:3)", "what_changes": "the site", "about": "These values are gathered from the members' own records, and the series may have further members that aren't given here. A pair of members is compared in the methods that have both. The methods disagree on it if two put it in opposite orders, each by more than any stated margin, and it's otherwise too close to tell if one is within that margin. Signs are counted likewise. A percentage is null where the mean size is within the margin. Agreement between methods doesn't show that they're right.", "quantities": [{"quantity": "the standard deviation of the whole ESR pattern at charge 0 (with a neutral H atom or a hole on O), in mT", "methods_and_checks": ["Plane-wave PAW DFT in VASP 6.6.1, with the potentials In_d, Ga_d_GW, Zn, O and H, at 450 eV, in a periodic amorphous cell of about 72 metal atoms, made self-consistent at the one k-point (¼, ¼, ¼). Each run begins with a rough one in PBEsol, which in a charged cell gives a BRMIX warning, as it starts from neutral atoms. Every run is a single point at a structure that r²SCAN relaxed in our DFT code, in a cell that a learned potential had quenched. A defect's structure is a minimum from a search about one site. It needn't be the lowest there, nor its charge the stable one. The cell has one defect for about 100 O, and a uniform background cancels any charge. Its O are matched to the perfect film's by the least movement, which also names any vacant site, and a distance from the defect is from the nearest of that site and its H. r²SCAN and LAK are meta-GGAs, and HSE06 is a screened hybrid. A hyperfine coupling, as ESR or ENDOR sees it, is between the cell's one unpaired electron and a nucleus, with the atoms at rest, scalar relativity and no spin–orbit coupling. It has an isotropic (Fermi contact) part and a dipolar one, and its principal values include both. The core's polarisation is included for O, and left out for the metals. The nuclear g-factors are 5.586 for ¹H, −0.758 for ¹⁷O, 1.231 for ¹¹⁵In, 1.344 for ⁶⁹Ga and 0.350 for ⁶⁷Zn, from PySCF's table. An atom's spin is that within its own sphere, so the atoms' spins add up to less than one, and H's small sphere holds only about 37% of a neutral H atom's. The spread is the share of the atoms over which the spin lies, by the participation ratio of their spins' sizes. The pattern's standard deviation is that in field of all the ESR lines together, resolved splittings included, from the couplings of all the cell's In, Ga and H, taken as those isotopes, over all directions, at a g of 2 and in a much greater field. It isn't one line's width, and where one nucleus gives most of it, ESR may see separate lines. In, Ga and Zn count as bonded to O within 2.65, 2.35 and 2.5 Å, and to H within 2.45, 2.2 and 2.25, and H to O within 1.3. Such a form is almost never the stable one, and many sites have none. Of about 2,100, 99% lay over the mean of the two neighbouring charges in HSE06, and a neutral H atom by 1.7 to 3.2 eV. In eight small radicals in r²SCAN, each element's largest principal values were on average within 3% of those of PySCF with all electrons. In another, whose spin lies in a p orbital of O, r²SCAN's isotropic part there was 50% too large, and HSE06's 4%. At a Zn with spin in its d shell, the core's term that is left out can exceed the isotropic coupling. In six defects' cells in r²SCAN, four k-points moved the largest isotropic coupling by at most 3%, though in three the gap closed, so a larger cell, which wasn't tried, might not hold the electron so. LAK's and HSE06's values are at r²SCAN's structure, and would differ at their own. No second code has repeated a film. Against the largest principal values at ten nuclei, of interstitial Zn in ZnSe, H in CaF₂, muonium in MgO and the radicals ZnH, GaO and InO, HSE06's median miss was 5%, with eight within 30%, which passes our bars of 15% and three quarters. r²SCAN's was 5%, and LAK's 6%. But the only Ga and In among them, in GaO and InO, were 46 and 68% too small in HSE06, 30 and 44% in r²SCAN, and 10 and 12% in LAK. We found no measured coupling of a vacancy, or in a film."], "members": [{"member": "cell 3, site 135", "note": "Its form relaxes to another structure in HSE06, and ionises.", "r²SCAN": 18.2, "LAK": 16.8, "HSE06": 22.7}, {"member": "cell 4, site 109", "note": "Its form relaxes to another structure in HSE06, and ionises.", "r²SCAN": 12.2, "LAK": 11.9, "HSE06": 14.9}, {"member": "cell 5, site 88", "note": "Its form relaxes to another structure in HSE06, and ionises.", "r²SCAN": 8.4, "LAK": 8.2, "HSE06": 10.9}, {"member": "cell 6, site 119"}, {"member": "cell 7, site 161", "note": "Its form relaxes to another structure in HSE06, and ionises."}]}, {"quantity": "¹H's isotropic coupling at an H that isn't a hydroxyl's at charge 0 (with a neutral H atom or a hole on O), in MHz", "methods_and_checks": ["Plane-wave PAW DFT in VASP 6.6.1, with the potentials In_d, Ga_d_GW, Zn, O and H, at 450 eV, in a periodic amorphous cell of about 72 metal atoms, made self-consistent at the one k-point (¼, ¼, ¼). Each run begins with a rough one in PBEsol, which in a charged cell gives a BRMIX warning, as it starts from neutral atoms. Every run is a single point at a structure that r²SCAN relaxed in our DFT code, in a cell that a learned potential had quenched. A defect's structure is a minimum from a search about one site. It needn't be the lowest there, nor its charge the stable one. The cell has one defect for about 100 O, and a uniform background cancels any charge. Its O are matched to the perfect film's by the least movement, which also names any vacant site, and a distance from the defect is from the nearest of that site and its H. r²SCAN and LAK are meta-GGAs, and HSE06 is a screened hybrid. A hyperfine coupling, as ESR or ENDOR sees it, is between the cell's one unpaired electron and a nucleus, with the atoms at rest, scalar relativity and no spin–orbit coupling. It has an isotropic (Fermi contact) part and a dipolar one, and its principal values include both. The core's polarisation is included for O, and left out for the metals. The nuclear g-factors are 5.586 for ¹H, −0.758 for ¹⁷O, 1.231 for ¹¹⁵In, 1.344 for ⁶⁹Ga and 0.350 for ⁶⁷Zn, from PySCF's table. An atom's spin is that within its own sphere, so the atoms' spins add up to less than one, and H's small sphere holds only about 37% of a neutral H atom's. The spread is the share of the atoms over which the spin lies, by the participation ratio of their spins' sizes. The pattern's standard deviation is that in field of all the ESR lines together, resolved splittings included, from the couplings of all the cell's In, Ga and H, taken as those isotopes, over all directions, at a g of 2 and in a much greater field. It isn't one line's width, and where one nucleus gives most of it, ESR may see separate lines. In, Ga and Zn count as bonded to O within 2.65, 2.35 and 2.5 Å, and to H within 2.45, 2.2 and 2.25, and H to O within 1.3. Such a form is almost never the stable one, and many sites have none. Of about 2,100, 99% lay over the mean of the two neighbouring charges in HSE06, and a neutral H atom by 1.7 to 3.2 eV. In eight small radicals in r²SCAN, each element's largest principal values were on average within 3% of those of PySCF with all electrons. In another, whose spin lies in a p orbital of O, r²SCAN's isotropic part there was 50% too large, and HSE06's 4%. At a Zn with spin in its d shell, the core's term that is left out can exceed the isotropic coupling. In six defects' cells in r²SCAN, four k-points moved the largest isotropic coupling by at most 3%, though in three the gap closed, so a larger cell, which wasn't tried, might not hold the electron so. LAK's and HSE06's values are at r²SCAN's structure, and would differ at their own. No second code has repeated a film. Against the largest principal values at ten nuclei, of interstitial Zn in ZnSe, H in CaF₂, muonium in MgO and the radicals ZnH, GaO and InO, HSE06's median miss was 5%, with eight within 30%, which passes our bars of 15% and three quarters. r²SCAN's was 5%, and LAK's 6%. But the only Ga and In among them, in GaO and InO, were 46 and 68% too small in HSE06, 30 and 44% in r²SCAN, and 10 and 12% in LAK. We found no measured coupling of a vacancy, or in a film."], "members": [{"note": "Its form relaxes to another structure in HSE06, and ionises.", "r²SCAN": 688.0, "LAK": 672.0, "HSE06": 801.0}, {"note": "Its form relaxes to another structure in HSE06, and ionises.", "r²SCAN": 437.0, "LAK": 431.0, "HSE06": 563.0}, {"note": "Its form relaxes to another structure in HSE06, and ionises.", "r²SCAN": 413.0, "LAK": 397.0, "HSE06": 565.0}, {"note": "Its form relaxes to another structure in HSE06, and ionises."}]}, {"quantity": "⁶⁷Zn's isotropic coupling at the metal with the most spin at charge 0 (with a neutral H atom or a hole on O), in MHz", "methods_and_checks": ["Plane-wave PAW DFT in VASP 6.6.1, with the potentials In_d, Ga_d_GW, Zn, O and H, at 450 eV, in a periodic amorphous cell of about 72 metal atoms, made self-consistent at the one k-point (¼, ¼, ¼). Each run begins with a rough one in PBEsol, which in a charged cell gives a BRMIX warning, as it starts from neutral atoms. Every run is a single point at a structure that r²SCAN relaxed in our DFT code, in a cell that a learned potential had quenched. A defect's structure is a minimum from a search about one site. It needn't be the lowest there, nor its charge the stable one. The cell has one defect for about 100 O, and a uniform background cancels any charge. Its O are matched to the perfect film's by the least movement, which also names any vacant site, and a distance from the defect is from the nearest of that site and its H. r²SCAN and LAK are meta-GGAs, and HSE06 is a screened hybrid. A hyperfine coupling, as ESR or ENDOR sees it, is between the cell's one unpaired electron and a nucleus, with the atoms at rest, scalar relativity and no spin–orbit coupling. It has an isotropic (Fermi contact) part and a dipolar one, and its principal values include both. The core's polarisation is included for O, and left out for the metals. The nuclear g-factors are 5.586 for ¹H, −0.758 for ¹⁷O, 1.231 for ¹¹⁵In, 1.344 for ⁶⁹Ga and 0.350 for ⁶⁷Zn, from PySCF's table. An atom's spin is that within its own sphere, so the atoms' spins add up to less than one, and H's small sphere holds only about 37% of a neutral H atom's. The spread is the share of the atoms over which the spin lies, by the participation ratio of their spins' sizes. The pattern's standard deviation is that in field of all the ESR lines together, resolved splittings included, from the couplings of all the cell's In, Ga and H, taken as those isotopes, over all directions, at a g of 2 and in a much greater field. It isn't one line's width, and where one nucleus gives most of it, ESR may see separate lines. In, Ga and Zn count as bonded to O within 2.65, 2.35 and 2.5 Å, and to H within 2.45, 2.2 and 2.25, and H to O within 1.3. Such a form is almost never the stable one, and many sites have none. Of about 2,100, 99% lay over the mean of the two neighbouring charges in HSE06, and a neutral H atom by 1.7 to 3.2 eV. In eight small radicals in r²SCAN, each element's largest principal values were on average within 3% of those of PySCF with all electrons. In another, whose spin lies in a p orbital of O, r²SCAN's isotropic part there was 50% too large, and HSE06's 4%. At a Zn with spin in its d shell, the core's term that is left out can exceed the isotropic coupling. In six defects' cells in r²SCAN, four k-points moved the largest isotropic coupling by at most 3%, though in three the gap closed, so a larger cell, which wasn't tried, might not hold the electron so. LAK's and HSE06's values are at r²SCAN's structure, and would differ at their own. No second code has repeated a film. Against the largest principal values at ten nuclei, of interstitial Zn in ZnSe, H in CaF₂, muonium in MgO and the radicals ZnH, GaO and InO, HSE06's median miss was 5%, with eight within 30%, which passes our bars of 15% and three quarters. r²SCAN's was 5%, and LAK's 6%. But the only Ga and In among them, in GaO and InO, were 46 and 68% too small in HSE06, 30 and 44% in r²SCAN, and 10 and 12% in LAK. We found no measured coupling of a vacancy, or in a film."], "members": [{"member": "cell 3, site 135, Zn 54 (4 O and 1 H)", "note": "Its form relaxes to another structure in HSE06, and ionises.", "LAK": -59.0, "HSE06": -62.0}, {"member": "cell 4, site 109, Zn 50 (3 O and 1 H)", "note": "Its form relaxes to another structure in HSE06, and ionises.", "r²SCAN": 30.0, "LAK": 28.0}, {"member": "cell 5, site 88, Zn 62 (3 O and 1 H)", "note": "Its form relaxes to another structure in HSE06, and ionises."}, {"note": "Its form relaxes to another structure in HSE06, and ionises."}]}]}